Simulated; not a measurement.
{"formula": "C32H28N10O4S2", "space_group": "P-1", "property": "spin–orbit splittings at the band edges", "method": {"name": "r²SCAN with spin–orbit coupling", "program": "dft", "known_error": "In our tests on 11 semiconductors with no atom heavier than tellurium, r²SCAN's split-off energies were typically 5% under the measured ones (in Carrier and Wei, arXiv:cond-mat/0403409), while its gaps are usually too narrow, and its spin splittings have had only one test against measurement (Sakano et al., arXiv:1205.3005)."}, "notes": ["The bands, and so the gap, were made self-consistent with spin–orbit coupling, with no atom moved.", "The crystal has an inversion, which with time reversal keeps every level twofold, so no band's spins are split.", "Coordinates of k are in the reciprocal axes of the conventional cell.", "The remaining notes are on the crystal's structure and ground state.", "In a crystal of molecules, the gap in r²SCAN+rVV10 was typically 35 to 45% narrower than by G₀W₀ in our tests."], "values": {"r²SCAN_gap_without_the_coupling_eV": 2.07, "r²SCAN_gap_with_the_coupling_eV": 2.07, "valence_top_at": "near k = (0.08, 0.5, −0.08)", "conduction_bottom_at": "zone-boundary point k = (0.5, 0.5, 0)", "valence_spin_splitting_meV": 0, "valence_spin_splitting_coefficient_α_eV_Å": 0, "conduction_spin_splitting_meV": 0, "conduction_spin_splitting_coefficient_α_eV_Å": 0}, "structure": {"cell": {"a": 5.536, "b": 7.968, "c": 17.574, "alpha": 81.03, "beta": 84.57, "gamma": 78.04}, "sites": [["C", "2i", 0.0274, 0.2657, 0.4835], ["C", "2i", 0.052, 0.621, 0.7645], ["C", "2i", 0.0514, 0.0828, 0.6056], ["C", "2i", 0.0605, 0.7649, 0.798], ["C", "2i", 0.1614, 0.1291, 0.5323], ["C", "2i", 0.1792, 0.8253, 0.3729], ["C", "2i", 0.2034, 0.6519, 0.4898], ["C", "2i", 0.2418, 0.5576, 0.7106], ["C", "2i", 0.2649, 0.8453, 0.7807], ["C", "2i", 0.2928, 0.3349, 0.0165], ["C", "2i", 0.3558, 0.8623, 0.9607], ["C", "2i", 0.3743, 0.3747, 0.9401], ["C", "2i", 0.3928, 0.7141, 0.0821], ["C", "2i", 0.3979, 0.0391, 0.509], ["C", "2i", 0.4453, 0.6415, 0.6939], ["C", "2i", 0.4576, 0.7824, 0.7292], ["H", "2i", 0.0402, 0.0502, 0.9336], ["H", "2i", 0.0933, 0.1838, 0.1635], ["H", "2i", 0.105, 0.4427, 0.2221], ["H", "2i", 0.1006, 0.3067, 0.4259], ["H", "2i", 0.1181, 0.3405, 0.7002], ["H", "2i", 0.1459, 0.9766, 0.6449], ["H", "2i", 0.1139, 0.3987, 0.0394], ["H", "2i", 0.2651, 0.8568, 0.3157], ["H", "2i", 0.2652, 0.4689, 0.8992], ["H", "2i", 0.3089, 0.5459, 0.527], ["H", "2i", 0.3119, 0.6933, 0.1406], ["H", "2i", 0.3754, 0.3741, 0.6404], ["H", "2i", 0.3854, 0.1541, 0.2834], ["H", "2i", 0.4067, 0.4081, 0.3465], ["O", "2i", 0.0504, 0.1635, 0.7975], ["O", "2i", 0.5064, 0.0794, 0.7998], ["N", "2i", 0.2131, 0.988, 0.9124], ["N", "2i", 0.2235, 0.4244, 0.6734], ["N", "2i", 0.2559, 0.8318, 0.033], ["N", "2i", 0.3067, 0.6941, 0.4194], ["N", "2i", 0.4247, 0.2173, 0.0669], ["S", "2i", 0.2676, 0.0343, 0.8181]], "relaxed_in": "r²SCAN+rVV10", "starting_structure": "a measured one from the Crystallography Open Database"}, "ground_state": {"method": "r²SCAN+rVV10", "program": "dft", "energy_above_hull_meV_per_atom": 255, "magnetic_order": "none"}, "notes_on_the_results": {"notes": ["Without the coupling, neither edge is a threefold level that lies clear of the other bands, so no split-off energy is given.", "The remaining notes are on the crystal's structure and ground state.", "Its volume ends 6% smaller than in the measured structure from which it began. The calculation leaves out thermal and zero-point expansion."]}, "run_times": {"this_property": ["r²SCAN single point, 2 runs (76 atoms): 10 s (16 k-points) and 20 s (60 k-points) on 16 vCPUs (AMD EPYC).", "r²SCAN single point with band energies, 3 runs (76 atoms, 16 k-points): from 21 s (bands at 45 k-points) to 26 s (bands at 30 k-points) on 16 vCPUs, summing to 72 s.", "r²SCAN+SOC single point with band energies (76 atoms, 16 k-points, with a search for the band edges over many further k-points): 34 s on 16 vCPUs (AMD EPYC).", "Together these used 36 vCPU-minutes."]}}